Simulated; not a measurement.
{"material": "amorphous Mg₀.₆Al₀.₄O₁.₂ on InGaP₂", "family": "amorphous insulators on silicon, germanium and other cubic channels", "design": {"channel": "InGaP2", "host": "Mg", "guest": "Al", "share": 0.4, "nitrogen": 0}, "what": "one periodic stack of amorphous Mg₀.₆Al₀.₄O₁.₂ and InGaP₂(001), with two interfaces", "formula": "Al30Ga24In24Mg45O102P40", "method": "A stack is periodic, with two abrupt interfaces on InGaP₂(001), and has no native oxide, interlayer, hydrogen or fixed charge. Both of the channel's faces end in Ga and In. The insulator has just enough extra anions to take the electrons of the faces' cut bonds. The channel is an unstrained, ordered cell of eight atoms, and not a random alloy. The insulator was melted and quenched between the faces by the learned potential PET-MAD, with every mass set to 25 u, under restraints that keep the channel whole, its back bonds free of anions, the anions apart and the film unpolarised. Then r²SCAN relaxed it for up to about eight steps at one k-point, with the channel's inner planes held, and lined up the two sides by the potentials at their atoms. The insulator's edges are medians over 6 cells of the glass alone, which PET-MAD quenched and r²SCAN relaxed. They are from PBE0 with 1/ε∞ of exact exchange, in one snapshot of PET-MAD's zero-point and 300 K vibrations. The channel's edges are HSE06's at r²SCAN's lattice, with the valence edge raised as spin–orbit coupling raises r²SCAN's. The code is our DFT code, but for the channel's lattice and spin–orbit shift and the glass's ε∞, which are VASP's.", "check_against_measurements": {"summary": "This method failed its check, against internal photoemission from one group on 12 channels and photoemission from seven groups on silicon. Between channels, a change in the insulator's conduction edge over the channel's valence edge was 0.68 eV off (root mean square), where 0.5 was allowed and predicting no change gives 0.70. A change of insulator was 0.69 eV off for electrons, against 0.64, and 0.87 for holes, against 0.92. Without silica, both were about twice as far off as predicting no change. Against internal photoemission, the conduction edges of insulators other than silica lay 0.5 eV too low on silicon, on average, and 0.5 eV too high on germanium. Barriers for holes were 0.7 eV too high on average, and Al₂O₃'s and HfO₂'s on silicon 0.9 to 2.3 eV too high. Nine of the alloy channels weren't compared, SiGe among them. The channel's gap, which the barrier for electrons subtracts, is unchecked, as are the density, the permittivity and the bonds.", "properties": {}}, "caveats": ["The potential feels no long-range field, and it sets where the ions near the interface end up, and so the interface's dipole. Melting eight pairs again in r²SCAN moved their mean barriers by up to 0.7 eV, and the standard errors leave that out.", "A stack has a gap if r²SCAN gives it over 0.3 eV at its one k-point. The others are averaged in, and the mean is unsound if they are the majority.", "By our own rule, a cell is partly crystallised if its cations' strongest Bragg peak is over half a perfect crystal's. Glassy ones have 0.15 to 0.4 of it, and some lie between.", "The hybrid's gaps of these glasses can miss those of real films by about 2 eV either way. Silica's is 9.9 eV against a measured 8.9 (Afanas'ev and Stesmans, 2000)."], "this_stack": {"electron_barrier_ev": 1.413, "hole_barrier_ev": 3.245, "r2scan_gap_at_one_k_point_ev": 2.166}, "mean_of_all_stacks": {"electron_barrier_ev": 1.667, "hole_barrier_ev": 2.991, "percent_with_a_gap": 100.0}, "partly_crystallised": false, "strongest_bragg_peak_of_the_cations": 0.172, "mean_atom_of_the_channel_faces": {"bonds_to_insulator_anions": 2.188, "bonds_to_insulator_cations": 0.438, "bonds_along_the_face": 0.0, "share_with_under_four_bonds": 0.0}, "largest_force_left_ev_angstrom": 0.124, "quench_ps": 14.1, "structure_from_learned_potential": {"lattice_angstrom": [[11.355, 0.0, 0.0], [0.0, 11.355, 0.0], [0.0, 0.0, 32.213]], "sites_fractional": [["Ga", 0.0336, 0.0372, 0.4437], ["In", 0.254, 0.2915, 0.4459], ["Ga", 0.9988, 0.5421, 0.4368], ["In", 0.2495, 0.7452, 0.4329], ["Ga", 0.4981, 0.0239, 0.4416], ["In", 0.7345, 0.2208, 0.4433], ["Ga", 0.532, 0.5012, 0.4464], ["In", 0.7289, 0.74, 0.4426], ["P", 0.105, 0.3881, 0.3983], ["P", 0.3847, 0.1492, 0.3976], ["P", 0.1172, 0.8876, 0.3974], ["P", 0.4004, 0.6167, 0.3998], ["P", 0.6209, 0.3688, 0.3995], ["P", 0.8936, 0.1301, 0.3981], ["P", 0.6042, 0.8779, 0.4002], ["P", 0.8721, 0.6403, 0.3927], ["Ga", 0.0012, 0.255, 0.3529], ["In", 0.2574, 0.0109, 0.3538], ["Ga", 0.0018, 0.7581, 0.3523], ["In", 0.2521, 0.4996, 0.3536], ["Ga", 0.502, 0.2544, 0.3519], ["In", 0.7529, 0.9991, 0.3549], ["Ga", 0.5017, 0.7496, 0.353], ["In", 0.7496, 0.4977, 0.3523], ["P", 0.1144, 0.125, 0.3084], ["P", 0.3856, 0.375, 0.3084], ["P", 0.1144, 0.625, 0.3084], ["P", 0.3856, 0.875, 0.3084], ["P", 0.6144, 0.125, 0.3084], ["P", 0.8856, 0.375, 0.3084], ["P", 0.6144, 0.625, 0.3084], ["P", 0.8856, 0.875, 0.3084], ["Ga", 0.0, 0.0, 0.2644], ["In", 0.25, 0.25, 0.2644], ["Ga", 0.0, 0.5, 0.2644], ["In", 0.25, 0.75, 0.2644], ["Ga", 0.5, 0.0, 0.2644], ["In", 0.75, 0.25, 0.2644], ["Ga", 0.5, 0.5, 0.2644], ["In", 0.75, 0.75, 0.2644], ["P", 0.1144, 0.375, 0.2203], ["P", 0.3856, 0.125, 0.2203], ["P", 0.1144, 0.875, 0.2203], ["P", 0.3856, 0.625, 0.2203], ["P", 0.6144, 0.375, 0.2203], ["P", 0.8856, 0.125, 0.2203], ["P", 0.6144, 0.875, 0.2203], ["P", 0.8856, 0.625, 0.2203], ["Ga", 0.0, 0.25, 0.1762], ["In", 0.25, 0.0, 0.1762], ["Ga", 0.0, 0.75, 0.1762], ["In", 0.25, 0.5, 0.1762], ["Ga", 0.5, 0.25, 0.1762], ["In", 0.75, 0.0, 0.1762], ["Ga", 0.5, 0.75, 0.1762], ["In", 0.75, 0.5, 0.1762], ["P", 0.1144, 0.125, 0.1322], ["P", 0.3856, 0.375, 0.1322], ["P", 0.1144, 0.625, 0.1322], ["P", 0.3856, 0.875, 0.1322], ["P", 0.6144, 0.125, 0.1322], ["P", 0.8856, 0.375, 0.1322], ["P", 0.6144, 0.625, 0.1322], ["P", 0.8856, 0.875, 0.1322], ["Ga", 0.0012, 0.9975, 0.0905], ["In", 0.2572, 0.2466, 0.0858], ["Ga", 0.0004, 0.4979, 0.088], ["In", 0.2482, 0.7554, 0.0887], ["Ga", 0.5021, 0.9963, 0.0869], ["In", 0.7508, 0.2523, 0.0879], ["Ga", 0.5019, 0.5002, 0.0881], ["In", 0.7504, 0.751, 0.0864], ["P", 0.1226, 0.3805, 0.0407], ["P", 0.4002, 0.122, 0.0409], ["P", 0.1202, 0.8891, 0.0461], ["P", 0.3932, 0.6392, 0.0453], ["P", 0.631, 0.3937, 0.0452], ["P", 0.8884, 0.1182, 0.0463], ["P", 0.6208, 0.8774, 0.0366], ["P", 0.8822, 0.6172, 0.0432], ["Ga", 0.0067, 0.2383, 0.0038], ["In", 0.2549, 0.0107, 0.9945], ["Ga", 0.0122, 0.745, 0.0093], ["In", 0.2501, 0.5355, 0.0016], ["Ga", 0.5411, 0.2509, 0.0048], ["In", 0.7441, 0.0261, 0.9949], ["Ga", 0.5132, 0.7387, 0.9936], ["In", 0.7343, 0.5298, 0.9859], ["O", 0.7961, 0.9222, 0.5512], ["Mg", 0.978, 0.4356, 0.7915], ["Mg", 0.3665, 0.6268, 0.892], ["Al", 0.7979, 0.9813, 0.8904], ["O", 0.1394, 0.4198, 0.6209], ["O", 0.9088, 0.9368, 0.8541], ["O", 0.7909, 0.7938, 0.7755], ["Mg", 0.3871, 0.0028, 0.5825], ["O", 0.2978, 0.7805, 0.8764], ["O", 0.5109, 0.7811, 0.6342], ["Mg", 0.0817, 0.4179, 0.5124], ["Mg", 0.0439, 0.5436, 0.592], ["O", 0.0962, 0.0359, 0.7089], ["Al", 0.346, 0.1861, 0.6543], ["O", 0.7959, 0.2812, 0.4972], ["O", 0.4538, 0.0854, 0.6321], ["O", 0.3016, 0.8498, 0.5786], ["O", 0.0849, 0.4097, 0.9269], ["Mg", 0.3639, 0.9072, 0.9165], ["O", 0.1528, 0.5771, 0.5436], ["Al", 0.5729, 0.5754, 0.5315], ["Al", 0.1991, 0.6306, 0.667], ["O", 0.1486, 0.4074, 0.7863], ["O", 0.8469, 0.7575, 0.4898], ["O", 0.9527, 0.8672, 0.6618], ["O", 0.9471, 0.4986, 0.4876], ["Mg", 0.775, 0.8755, 0.6652], ["O", 0.5611, 0.1788, 0.7385], ["Al", 0.1847, 0.1559, 0.7247], ["O", 0.2065, 0.1565, 0.6327], ["Mg", 0.5337, 0.9461, 0.659], ["O", 0.8888, 0.6508, 0.7045], ["Mg", 0.3976, 0.8366, 0.5232], ["Al", 0.292, 0.4318, 0.6165], ["O", 0.6332, 0.6031, 0.477], ["Al", 0.2313, 0.4302, 0.9104], ["Mg", 0.0497, 0.9869, 0.7726], ["Al", 0.5708, 0.5694, 0.8411], ["Mg", 0.7942, 0.9519, 0.8054], ["Al", 0.8141, 0.2773, 0.6647], ["O", 0.5159, 0.9405, 0.874], ["Al", 0.5274, 0.0361, 0.7539], ["Mg", 0.8804, 0.7347, 0.9171], ["O", 0.0544, 0.2241, 0.8625], ["Al", 0.4776, 0.3352, 0.8514], ["O", 0.5738, 0.6043, 0.9707], ["Mg", 0.0498, 0.4051, 0.6713], ["O", 0.4882, 0.4465, 0.5005], ["O", 0.4634, 0.6407, 0.7108], ["Mg", 0.163, 0.1402, 0.912], ["O", 0.1519, 0.9098, 0.8214], ["Mg", 0.1436, 0.9239, 0.567], ["O", 0.2434, 0.443, 0.4862], ["O", 0.8991, 0.3271, 0.9726], ["O", 0.4837, 0.928, 0.7172], ["O", 0.5364, 0.2602, 0.564], ["O", 0.8408, 0.332, 0.8057], ["O", 0.0244, 0.0384, 0.5899], ["Al", 0.0519, 0.8929, 0.8644], ["Mg", 0.0511, 0.08, 0.6492], ["Mg", 0.7634, 0.5266, 0.6912], ["O", 0.3589, 0.8454, 0.7892], ["Mg", 0.8471, 0.034, 0.5989], ["O", 0.3967, 0.3367, 0.642], ["O", 0.0964, 0.1315, 0.9715], ["O", 0.5776, 0.3046, 0.8122], ["O", 0.2612, 0.8548, 0.9628], ["O", 0.9649, 0.4654, 0.8544], ["O", 0.8599, 0.5851, 0.9426], ["O", 0.4424, 0.3066, 0.9644], ["O", 0.9808, 0.6038, 0.7828], ["Mg", 0.6153, 0.1396, 0.6067], ["Al", 0.9076, 0.8785, 0.5168], ["Mg", 0.1375, 0.7731, 0.9342], ["Mg", 0.8447, 0.1026, 0.7216], ["O", 0.944, 0.0154, 0.4914], ["O", 0.1267, 0.2959, 0.7115], ["O", 0.4278, 0.6335, 0.5449], ["O", 0.6668, 0.2797, 0.642], ["O", 0.1567, 0.5284, 0.7073], ["Mg", 0.3019, 0.4949, 0.8112], ["Al", 0.5659, 0.6774, 0.67], ["Mg", 0.6017, 0.2887, 0.6977], ["O", 0.0303, 0.8157, 0.7509], ["O", 0.7358, 0.0738, 0.8518], ["Al", 0.212, 0.4065, 0.7358], ["O", 0.2305, 0.5247, 0.8675], ["O", 0.4783, 0.5626, 0.7967], ["O", 0.3608, 0.2221, 0.4971], ["O", 0.6726, 0.4031, 0.9428], ["O", 0.0508, 0.2708, 0.5382], ["Al", 0.9079, 0.716, 0.7549], ["Al", 0.3945, 0.2122, 0.925], ["O", 0.6385, 0.5542, 0.6442], ["O", 0.7379, 0.8411, 0.9044], ["O", 0.6706, 0.1841, 0.9736], ["O", 0.6169, 0.9314, 0.7845], ["O", 0.311, 0.5843, 0.6324], ["Mg", 0.668, 0.0311, 0.527], ["O", 0.7571, 0.1518, 0.5656], ["O", 0.493, 0.8097, 0.9425], ["Mg", 0.0894, 0.8679, 0.6976], ["Al", 0.4308, 0.3217, 0.5307], ["Al", 0.4885, 0.5181, 0.7439], ["Mg", 0.1277, 0.6621, 0.7507], ["Mg", 0.9885, 0.4981, 0.9655], ["O", 0.6672, 0.6831, 0.5566], ["O", 0.4427, 0.0827, 0.7986], ["Mg", 0.0772, 0.6026, 0.8443], ["O", 0.7738, 0.2605, 0.7178], ["O", 0.2688, 0.2823, 0.9039], ["O", 0.6854, 0.9752, 0.6264], ["Al", 0.5859, 0.8188, 0.8995], ["O", 0.1065, 0.6338, 0.9771], ["O", 0.0648, 0.653, 0.6396], ["O", 0.3402, 0.4158, 0.5636], ["O", 0.1679, 0.1177, 0.4624], ["Mg", 0.5586, 0.3932, 0.613], ["O", 0.8931, 0.146, 0.6574], ["Al", 0.1268, 0.7001, 0.5095], ["Mg", 0.1839, 0.2637, 0.8211], ["O", 0.5435, 0.712, 0.8611], ["O", 0.7954, 0.7228, 0.6271], ["O", 0.2236, 0.7544, 0.7004], ["Mg", 0.6593, 0.8425, 0.5822], ["Mg", 0.3807, 0.7904, 0.7281], ["O", 0.103, 0.9773, 0.9051], ["Mg", 0.5617, 0.0968, 0.8485], ["O", 0.4995, 0.2176, 0.8858], ["Al", 0.3059, 0.5357, 0.5262], ["O", 0.097, 0.6595, 0.4572], ["Mg", 0.1375, 0.1743, 0.576], ["Al", 0.9945, 0.3458, 0.8893], ["Mg", 0.2925, 0.0093, 0.7981], ["Mg", 0.5099, 0.4584, 0.9414], ["O", 0.3817, 0.9682, 0.4784], ["O", 0.6494, 0.4697, 0.5661], ["O", 0.8383, 0.3061, 0.8914], ["O", 0.9015, 0.0711, 0.7798], ["O", 0.213, 0.6536, 0.8021], ["Al", 0.7377, 0.5962, 0.597], ["O", 0.531, 0.9388, 0.5518], ["O", 0.6688, 0.7539, 0.7002], ["O", 0.972, 0.8257, 0.9609], ["Al", 0.254, 0.7859, 0.8242], ["O", 0.249, 0.0599, 0.5479], ["Mg", 0.3841, 0.7136, 0.5999], ["O", 0.2751, 0.7368, 0.4971], ["Al", 0.2872, 0.0833, 0.4964], ["O", 0.6255, 0.0858, 0.4701], ["O", 0.8788, 0.5562, 0.5757], ["O", 0.0395, 0.7421, 0.881], ["O", 0.3274, 0.518, 0.9419], ["O", 0.6216, 0.4451, 0.7284], ["Al", 0.9294, 0.7142, 0.6548], ["O", 0.3291, 0.075, 0.9338], ["O", 0.1803, 0.1281, 0.7798], ["Mg", 0.6983, 0.3178, 0.7701], ["Al", 0.6828, 0.8524, 0.7413], ["Mg", 0.7002, 0.3089, 0.5453], ["O", 0.0468, 0.8153, 0.5326], ["O", 0.3458, 0.3236, 0.8225], ["Mg", 0.883, 0.1719, 0.8309], ["Mg", 0.8413, 0.6015, 0.5185], ["O", 0.3309, 0.1671, 0.7091], ["O", 0.4843, 0.479, 0.8767], ["O", 0.7146, 0.5289, 0.8419], ["Al", 0.7684, 0.2861, 0.9441], ["O", 0.8805, 0.4163, 0.6645], ["Mg", 0.505, 0.8492, 0.8221], ["Mg", 0.4347, 0.2534, 0.773], ["O", 0.8404, 0.0467, 0.9376], ["Mg", 0.9132, 0.1781, 0.5243], ["Al", 0.8101, 0.4193, 0.8514], ["O", 0.3655, 0.4165, 0.7438], ["Mg", 0.999, 0.994, 0.9533], ["O", 0.7412, 0.9715, 0.7144]]}, "structure_after_r2scan": {"lattice_angstrom": [[11.355, 0.0, 0.0], [0.0, 11.355, 0.0], [0.0, 0.0, 32.213]], "sites_fractional": [["Ga", 0.0279, 0.0299, 0.4433], ["In", 0.2489, 0.2831, 0.4453], ["Ga", 0.9931, 0.5373, 0.4363], ["In", 0.2449, 0.7403, 0.4332], ["Ga", 0.494, 0.0195, 0.4412], ["In", 0.7299, 0.2147, 0.4431], ["Ga", 0.5256, 0.4938, 0.4459], ["In", 0.722, 0.7326, 0.4426], ["P", 0.1002, 0.383, 0.3982], ["P", 0.3827, 0.1477, 0.3972], ["P", 0.114, 0.8831, 0.3971], ["P", 0.3973, 0.6146, 0.3997], ["P", 0.6183, 0.3641, 0.3991], ["P", 0.8914, 0.1281, 0.3979], ["P", 0.6011, 0.8747, 0.4], ["P", 0.8686, 0.6394, 0.3922], ["Ga", 0.999, 0.2524, 0.3524], ["In", 0.2547, 0.008, 0.3542], ["Ga", 0.0, 0.7557, 0.3521], ["In", 0.2488, 0.4966, 0.3542], ["Ga", 0.5006, 0.2524, 0.3514], ["In", 0.7508, 0.9968, 0.3553], ["Ga", 0.4995, 0.7474, 0.3529], ["In", 0.7472, 0.4951, 0.3525], ["P", 0.1144, 0.125, 0.3084], ["P", 0.3856, 0.375, 0.3084], ["P", 0.1144, 0.625, 0.3084], ["P", 0.3856, 0.875, 0.3084], ["P", 0.6144, 0.125, 0.3084], ["P", 0.8856, 0.375, 0.3084], ["P", 0.6144, 0.625, 0.3084], ["P", 0.8856, 0.875, 0.3084], ["Ga", 0.0, 0.0, 0.2644], ["In", 0.25, 0.25, 0.2644], ["Ga", 0.0, 0.5, 0.2644], ["In", 0.25, 0.75, 0.2644], ["Ga", 0.5, 0.0, 0.2644], ["In", 0.75, 0.25, 0.2644], ["Ga", 0.5, 0.5, 0.2644], ["In", 0.75, 0.75, 0.2644], ["P", 0.1144, 0.375, 0.2203], ["P", 0.3856, 0.125, 0.2203], ["P", 0.1144, 0.875, 0.2203], ["P", 0.3856, 0.625, 0.2203], ["P", 0.6144, 0.375, 0.2203], ["P", 0.8856, 0.125, 0.2203], ["P", 0.6144, 0.875, 0.2203], ["P", 0.8856, 0.625, 0.2203], ["Ga", 0.0, 0.25, 0.1762], ["In", 0.25, 0.0, 0.1762], ["Ga", 0.0, 0.75, 0.1762], ["In", 0.25, 0.5, 0.1762], ["Ga", 0.5, 0.25, 0.1762], ["In", 0.75, 0.0, 0.1762], ["Ga", 0.5, 0.75, 0.1762], ["In", 0.75, 0.5, 0.1762], ["P", 0.1144, 0.125, 0.1322], ["P", 0.3856, 0.375, 0.1322], ["P", 0.1144, 0.625, 0.1322], ["P", 0.3856, 0.875, 0.1322], ["P", 0.6144, 0.125, 0.1322], ["P", 0.8856, 0.375, 0.1322], ["P", 0.6144, 0.625, 0.1322], ["P", 0.8856, 0.875, 0.1322], ["Ga", 0.0007, 0.9968, 0.0902], ["In", 0.2578, 0.2444, 0.0856], ["Ga", 0.0007, 0.496, 0.0875], ["In", 0.2479, 0.7546, 0.0884], ["Ga", 0.5024, 0.9944, 0.0867], ["In", 0.7497, 0.2524, 0.0878], ["Ga", 0.5006, 0.4997, 0.0882], ["In", 0.7511, 0.7496, 0.0864], ["P", 0.12, 0.374, 0.0403], ["P", 0.3963, 0.1158, 0.0406], ["P", 0.1144, 0.8824, 0.0454], ["P", 0.3887, 0.634, 0.0448], ["P", 0.6259, 0.3902, 0.0446], ["P", 0.8839, 0.1142, 0.0464], ["P", 0.6178, 0.8715, 0.0369], ["P", 0.8769, 0.6105, 0.0432], ["Ga", 0.0012, 0.2319, 0.003], ["In", 0.2502, 0.9983, 0.9943], ["Ga", 0.0071, 0.7355, 0.0083], ["In", 0.2446, 0.5298, 0.0007], ["Ga", 0.5363, 0.2445, 0.0045], ["In", 0.7403, 0.0192, 0.9951], ["Ga", 0.5073, 0.7321, 0.9934], ["In", 0.7263, 0.5226, 0.9852], ["O", 0.7885, 0.9116, 0.5504], ["Mg", 0.9663, 0.4182, 0.79], ["Mg", 0.3559, 0.6104, 0.89], ["Al", 0.7881, 0.9697, 0.8894], ["O", 0.1307, 0.4046, 0.6195], ["O", 0.9024, 0.9293, 0.8539], ["O", 0.7855, 0.7782, 0.7756], ["Mg", 0.3789, 0.9936, 0.5821], ["O", 0.2872, 0.7649, 0.876], ["O", 0.502, 0.7657, 0.6339], ["Mg", 0.0738, 0.4069, 0.5109], ["Mg", 0.034, 0.5292, 0.591], ["O", 0.0915, 0.0191, 0.7071], ["Al", 0.3379, 0.1742, 0.6539], ["O", 0.7907, 0.2726, 0.4975], ["O", 0.4458, 0.0739, 0.6319], ["O", 0.2944, 0.8401, 0.5791], ["O", 0.0751, 0.3973, 0.9256], ["Mg", 0.3566, 0.8939, 0.9161], ["O", 0.146, 0.5664, 0.5428], ["Al", 0.5648, 0.5639, 0.5307], ["Al", 0.1895, 0.6141, 0.666], ["O", 0.1367, 0.3894, 0.785], ["O", 0.8401, 0.7481, 0.4896], ["O", 0.9428, 0.8516, 0.6608], ["O", 0.941, 0.4922, 0.4869], ["Mg", 0.7651, 0.8605, 0.6644], ["O", 0.5552, 0.1617, 0.7386], ["Al", 0.177, 0.1397, 0.7238], ["O", 0.2003, 0.1425, 0.6314], ["Mg", 0.5228, 0.9314, 0.6582], ["O", 0.8782, 0.635, 0.7036], ["Mg", 0.3906, 0.83, 0.5228], ["Al", 0.2833, 0.4179, 0.6154], ["O", 0.6254, 0.5957, 0.4764], ["Al", 0.222, 0.4163, 0.9096], ["Mg", 0.0406, 0.9697, 0.771], ["Al", 0.5602, 0.5521, 0.8411], ["Mg", 0.7855, 0.9362, 0.805], ["Al", 0.8053, 0.2617, 0.6638], ["O", 0.5051, 0.9236, 0.8719], ["Al", 0.5166, 0.0183, 0.7527], ["Mg", 0.8726, 0.7247, 0.9162], ["O", 0.0448, 0.2089, 0.8617], ["Al", 0.4657, 0.3172, 0.8508], ["O", 0.5643, 0.5962, 0.9701], ["Mg", 0.0409, 0.388, 0.67], ["O", 0.4843, 0.4348, 0.4994], ["O", 0.4539, 0.6251, 0.7104], ["Mg", 0.156, 0.1266, 0.9121], ["O", 0.1424, 0.8934, 0.8205], ["Mg", 0.1371, 0.9124, 0.5663], ["O", 0.2369, 0.434, 0.4852], ["O", 0.8913, 0.3201, 0.9726], ["O", 0.4647, 0.9172, 0.7153], ["O", 0.5294, 0.2473, 0.5634], ["O", 0.8301, 0.3131, 0.8052], ["O", 0.0173, 0.027, 0.5887], ["Al", 0.0441, 0.8802, 0.8637], ["Mg", 0.0446, 0.0679, 0.648], ["Mg", 0.7538, 0.5092, 0.6905], ["O", 0.3489, 0.8276, 0.7887], ["Mg", 0.8398, 0.0218, 0.5986], ["O", 0.3876, 0.3238, 0.6411], ["O", 0.0866, 0.1224, 0.9707], ["O", 0.5658, 0.2858, 0.8119], ["O", 0.255, 0.8409, 0.9626], ["O", 0.9544, 0.4489, 0.8531], ["O", 0.8514, 0.5763, 0.942], ["O", 0.4352, 0.296, 0.9642], ["O", 0.9719, 0.5864, 0.7816], ["Mg", 0.6071, 0.1258, 0.606], ["Al", 0.9008, 0.8688, 0.5164], ["Mg", 0.1304, 0.7633, 0.9329], ["Mg", 0.8349, 0.087, 0.7206], ["O", 0.9374, 0.0052, 0.4906], ["O", 0.1156, 0.2785, 0.7106], ["O", 0.4186, 0.6215, 0.5435], ["O", 0.6581, 0.2652, 0.6414], ["O", 0.1474, 0.5115, 0.706], ["Mg", 0.2914, 0.4767, 0.8097], ["Al", 0.5562, 0.6619, 0.6696], ["Mg", 0.5924, 0.2724, 0.6972], ["O", 0.0222, 0.7992, 0.7493], ["O", 0.7249, 0.0586, 0.8502], ["Al", 0.2012, 0.3895, 0.7347], ["O", 0.2203, 0.5079, 0.8662], ["O", 0.4691, 0.5484, 0.7964], ["O", 0.3559, 0.212, 0.4963], ["O", 0.6634, 0.3947, 0.9431], ["O", 0.0445, 0.2592, 0.5368], ["Al", 0.9003, 0.6994, 0.754], ["Al", 0.3867, 0.1994, 0.9255], ["O", 0.6291, 0.5391, 0.6437], ["O", 0.7296, 0.8284, 0.902], ["O", 0.6661, 0.1768, 0.9741], ["O", 0.6054, 0.911, 0.7827], ["O", 0.301, 0.5702, 0.6311], ["Mg", 0.6617, 0.0214, 0.5264], ["O", 0.7503, 0.1402, 0.5654], ["O", 0.4913, 0.8084, 0.9433], ["Mg", 0.0807, 0.8513, 0.6958], ["Al", 0.4261, 0.3107, 0.5298], ["Al", 0.4782, 0.503, 0.7436], ["Mg", 0.1192, 0.6457, 0.7496], ["Mg", 0.981, 0.4892, 0.9639], ["O", 0.6587, 0.671, 0.556], ["O", 0.4325, 0.0654, 0.7974], ["Mg", 0.066, 0.587, 0.8429], ["O", 0.7653, 0.2455, 0.7168], ["O", 0.2609, 0.2688, 0.9044], ["O", 0.676, 0.9613, 0.6258], ["Al", 0.5773, 0.8059, 0.8988], ["O", 0.0994, 0.624, 0.9761], ["O", 0.0546, 0.6372, 0.639], ["O", 0.334, 0.4034, 0.5627], ["O", 0.1633, 0.109, 0.4613], ["Mg", 0.5494, 0.3793, 0.6126], ["O", 0.8846, 0.1304, 0.6563], ["Al", 0.1196, 0.6908, 0.5092], ["Mg", 0.1726, 0.2465, 0.8196], ["O", 0.5311, 0.6935, 0.8625], ["O", 0.7849, 0.7084, 0.6264], ["O", 0.2144, 0.7373, 0.6994], ["Mg", 0.652, 0.8305, 0.5811], ["Mg", 0.3702, 0.7754, 0.7271], ["O", 0.0982, 0.9621, 0.9048], ["Mg", 0.5506, 0.0813, 0.8471], ["O", 0.4888, 0.2002, 0.8854], ["Al", 0.298, 0.5228, 0.526], ["O", 0.0925, 0.6531, 0.4565], ["Mg", 0.1314, 0.1625, 0.5744], ["Al", 0.985, 0.3314, 0.8884], ["Mg", 0.2831, 0.9918, 0.7979], ["Mg", 0.5007, 0.4492, 0.9411], ["O", 0.3777, 0.9602, 0.477], ["O", 0.6391, 0.4577, 0.5658], ["O", 0.8286, 0.2933, 0.8918], ["O", 0.8929, 0.0543, 0.7784], ["O", 0.2029, 0.637, 0.8012], ["Al", 0.7279, 0.5825, 0.5963], ["O", 0.5236, 0.93, 0.5513], ["O", 0.658, 0.7392, 0.6999], ["O", 0.9647, 0.8149, 0.96], ["Al", 0.2436, 0.7689, 0.8236], ["O", 0.2423, 0.0479, 0.5464], ["Mg", 0.375, 0.7012, 0.5991], ["O", 0.2651, 0.7366, 0.4973], ["Al", 0.2819, 0.0739, 0.4952], ["O", 0.6217, 0.0794, 0.4699], ["O", 0.8687, 0.5417, 0.5749], ["O", 0.0294, 0.7294, 0.8796], ["O", 0.3178, 0.5061, 0.9409], ["O", 0.6098, 0.4279, 0.7281], ["Al", 0.9188, 0.6988, 0.6539], ["O", 0.3219, 0.0617, 0.934], ["O", 0.1714, 0.1101, 0.7787], ["Mg", 0.6866, 0.2967, 0.7698], ["Al", 0.6788, 0.8347, 0.741], ["Mg", 0.6939, 0.2976, 0.5453], ["O", 0.0381, 0.8043, 0.5326], ["O", 0.3346, 0.3051, 0.8218], ["Mg", 0.8764, 0.1534, 0.8297], ["Mg", 0.8331, 0.5923, 0.5181], ["O", 0.3231, 0.1597, 0.709], ["O", 0.4733, 0.461, 0.876], ["O", 0.7038, 0.5117, 0.8411], ["Al", 0.7607, 0.279, 0.9445], ["O", 0.8716, 0.4006, 0.6631], ["Mg", 0.4953, 0.8285, 0.8211], ["Mg", 0.4243, 0.2358, 0.7721], ["O", 0.8317, 0.0328, 0.9369], ["Mg", 0.9062, 0.1665, 0.5238], ["Al", 0.7996, 0.4023, 0.8505], ["O", 0.3537, 0.4035, 0.7443], ["Mg", 0.9915, 0.9832, 0.9527], ["O", 0.7321, 0.9553, 0.7139]]}, "definitions": "The barrier for holes is the channel's valence edge less the insulator's, and that for electrons is the insulator's conduction edge less the channel's. By our own rule, the glass's valence edge passes over one filled level for every 20 anions, which in oxides usually puts it 0.2 to 0.7 eV under the highest, and with nitrogen can put it further. Its conduction edge passes over up to as many empty levels that are spread over fewer than ten atoms.", "run_times": ["r²SCAN and HSE06 on the channel's crystal in our DFT code (8 atoms): 85 s on 16 vCPUs (Intel Xeon).", "melt, quench and vibrations of the glass with PET-MAD, 6 runs (132 atoms): 1,480 to 3,333 s each on 4 vCPUs (AMD EPYC, Intel Xeon).", "r²SCAN relaxation of the glass in our DFT code, 6 runs (132 atoms): 103 to 296 s each on 16 vCPUs (AMD EPYC).", "levels of the glass in our DFT code, once with HSE06 and twice with dielectric-dependent PBE0, 6 runs (132 atoms): 271 to 443 s each on 16 vCPUs (AMD EPYC).", "melt and quench of the insulator on the channel with PET-MAD, 10 runs (265 atoms): 565 to 5,473 s each on 16 vCPUs (AMD EPYC, Intel Xeon).", "r²SCAN relaxation of the stack in our DFT code, 10 runs (265 atoms): 177 to 570 s each on 16 vCPUs (AMD EPYC, Intel Xeon)."]}